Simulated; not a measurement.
{"formula": "BaIn2Sn4", "space_group": "Cmmm", "property": "plasma frequency and Fermi velocity", "method": {"name": "r²SCAN", "program": "The DFT code and BoltzTraP2 26.3.1", "known_error": "In our tests on 28 metals, its plasma frequencies missed the measured ones by 13% in the median and were mostly too high, most of all in the magnets Fe and FeSn, at 1.7 and 2.6 times the measured."}, "notes": ["BoltzTraP2 interpolated the bands from 1112 irreducible k-points. The sums over the Fermi surface are at 300 K, without spin–orbit coupling. The plasma frequency is Drude's, unscreened. All electrons are taken to have one mean free path λ, which isn't calculated. Correlations that make electrons heavier are left out.", "The remaining notes are on the crystal's structure and ground state.", "r²SCAN puts grey tin, the reference for Sn, about 0.1 eV per atom too far below white tin, the metal (against the real difference in Mehl et al., arXiv:2010.07168). So a metal's formation energy can be about 0.1 eV too high for each Sn atom, as our fit to measured intermetallics also finds, with a wide scatter. That changes its energy above the hull only where elemental Sn is a competing phase."], "structure": {"cell": {"a": 5.74, "b": 13.817, "c": 5.441}, "sites": [["Ba", "2a", 0, 0, 0], ["In", "4j", 0, 0.3957, 0.5], ["Sn", "4i", 0, 0.2849, 0], ["Sn", "4j", 0, 0.1741, 0.5]], "relaxed_in": "r²SCAN", "starting_structure": "a calculated one from the Alexandria database"}, "values": {"plasma_frequency_eV": 5.17, "rms_fermi_velocity_1e5_m_per_s": 8.86, "resistivity_times_mean_free_path_1e-16_ohm_m2": 17.3, "lowest_plasma_frequency_eV": 3.18, "highest_plasma_frequency_eV": 6.03, "resistivity_times_mean_free_path_along_best_axis_1e-16_ohm_m2": 13.3, "resistivity_times_mean_free_path_along_worst_axis_1e-16_ohm_m2": 39.5}, "ground_state": {"method": "r²SCAN", "program": "dft", "energy_above_hull_meV_per_atom": 104, "magnetic_order": "none"}, "notes_on_the_results": {"notes": ["The plasma frequency is 6.03 eV along a, 5.81 along c and 3.18 along b, with a root mean square of 5.17. On their own k-mesh, these sums have 0.40 states per eV and atom at the Fermi level.", "The resistivity times λ is 13.3 × 10⁻¹⁶ Ω m² along c, 13.7 along a and 39.5 along b, with a harmonic mean of 17.3."]}, "run_times": {"this_property": ["r²SCAN single point with band energies (7 atoms, 200 k-points, bands at 69 k-points): 21 s on 4 vCPUs (AMD EPYC).", "r²SCAN single point with band energies, 6 runs (7 atoms, 200 k-points): from 8 s (bands at 168 k-points) to 23 s (bands at 1,112 k-points) on 16 vCPUs (AMD EPYC), summing to 74 s.", "BoltzTraP2, band interpolation and Boltzmann transport, 4 runs (7 atoms, 6 bands): from 11 s (69 irreducible k-points) to 20 s (1,112 irreducible k-points) on 4 vCPUs (AMD EPYC), summing to 67 s.", "Together these used 26 vCPU-minutes."]}}